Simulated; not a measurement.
{"formula": "C12H8Cl3NO2S", "space_group": "P-1", "property": "relaxed structure and formation energy", "method": {"name": "r²SCAN+rVV10", "program": "dft", "known_error": "On molecular and organic crystals with hydrogen in our tests, none with a Hubbard U, it put 14 formation energies 0.1 eV per atom below their measured enthalpies, and made volumes 5% too small, on average. Its competing phases and elements may have used any of our builds. Put on one zero, their energies agreed within 0.13 meV per atom in nine of ten, but about one magnetic run in fifty ended in another state."}, "notes": ["The hull is built from a list of measured and predicted phases of these elements, in the same method. Most of those were relaxed by a learned potential and then loosely by DFT, which in a few left the potential's cell as it was.", "The formation energy leaves out zero-point energy, which matters with so much hydrogen, and in our tests those of compounds rich in N–H bonds lay 0.06 to 0.19 eV per atom below their measured enthalpies.", "The cohesive energy is relative to free atoms, and not to free molecules.", "An organic compound can lie far above the hull and still keep, since its bonds change only over high barriers.", "The groups are judged by their atoms' distances, and leave out bonds to metals.", "A label such as C1 counts that element's sites, in the structure's order.", "The formation energy is relative to graphite, H₂ molecules, O₂ molecules, N₂ molecules, orthorhombic S₈ and Cl₂ molecules.", "Our list of phases has no other structure of this formula, so none was compared.", "In a crystal of molecules, the gap in r²SCAN+rVV10 was typically 35 to 45% narrower than by G₀W₀ in our tests."], "values": {"formation_energy_eV_per_atom": -0.168, "energy_above_hull_meV_per_atom": 293, "cohesive_energy_eV_per_atom": 4.93, "band_gap_eV": 3.29, "gap_is_direct": false, "least_direct_gap_eV": 3.34, "density_g_per_cm3": 1.75, "volume_Å3_per_atom": 11.83, "magnetic_order": "none", "covalent_groups_of_non_metals_per_formula_unit": {"C12H8Cl3NO2S": 1}, "dimensions_of_bonding": 0, "is_polar": false, "nearest_neighbours_Å": {"H–N": 1.02, "C–H": 1.08, "C–C": 1.38, "O–S": 1.43, "C–Cl": 1.73}, "neighbours": {"C1, C2, C4, C5, C7, C9 and C12": "1 H at 1.08 Å and 2 C at 1.38 to 1.40 Å (C–C–C 117 to 120°)", "C3, C6 and C8": "2 C at 1.38 to 1.39 Å (122 to 123° apart) and 1 Cl at 1.73 to 1.74 Å", "C10": "2 C at 1.39 and 1.40 Å and 1 N at 1.40 Å", "C11": "2 C at 1.39 Å (121° apart) and 1 S at 1.76 Å", "H1, H2, H3, H4, H5, H6 and H8": "1 C at 1.08 Å", "H7": "1 N at 1.02 Å, facing 1 O at 1.86 Å (N–H···O 174°)", "O1 and O2": "1 S at 1.43 to 1.44 Å", "N": "1 H at 1.02 Å, 1 C at 1.40 Å and 1 S at 1.64 Å (C–N–S 128°)", "S": "2 O at 1.43 and 1.44 Å (120° apart), 1 N at 1.64 Å and 1 C at 1.76 Å", "Cl1, Cl2 and Cl3": "1 C at 1.73 to 1.74 Å"}, "lowest_mixture_of_other_formulas": [{"formula": "C", "share_of_atoms": 0.426}, {"formula": "(H3O)Cl", "space_group": "R3m", "share_of_atoms": 0.185, "formation_energy_eV_per_atom": -0.969, "structure_is_from": "the Materials Project"}, {"formula": "NH4(HCl)3Cl", "space_group": "R3c", "share_of_atoms": 0.148, "formation_energy_eV_per_atom": -0.674, "structure_is_by_analogy": true}, {"formula": "NH4Cl", "space_group": "P-43m", "share_of_atoms": 0.148, "formation_energy_eV_per_atom": -0.706, "structure_is_from": "the Materials Project"}, {"formula": "CO2", "space_group": "Pa-3", "share_of_atoms": 0.056, "formation_energy_eV_per_atom": -1.384, "structure_is_from": "the Materials Project"}, {"formula": "S", "share_of_atoms": 0.037}], "energy_above_that_mixture_meV_per_atom": 293}, "structure": {"cell": {"a": 4.876, "b": 11.266, "c": 12.965, "alpha": 115.43, "beta": 88.96, "gamma": 96.38}, "sites": [["C", "2i", 0.0105, 0.1151, 0.2884], ["C", "2i", 0.0255, 0.2438, 0.7618], ["C", "2i", 0.0572, 0.2316, 0.6512], ["C", "2i", 0.0397, 0.8557, 0.8853], ["C", "2i", 0.081, 0.6972, 0.3912], ["C", "2i", 0.1223, 0.9183, 0.8162], ["C", "2i", 0.179, 0.2442, 0.1514], ["C", "2i", 0.1576, 0.6706, 0.1714], ["C", "2i", 0.2278, 0.2157, 0.3251], ["C", "2i", 0.2637, 0.6119, 0.3211], ["C", "2i", 0.309, 0.28, 0.2569], ["C", "2i", 0.3052, 0.5986, 0.2102], ["H", "2i", 0.0547, 0.9365, 0.66], ["H", "2i", 0.0523, 0.7078, 0.4776], ["H", "2i", 0.1396, 0.1899, 0.7946], ["H", "2i", 0.147, 0.8838, 0.9662], ["H", "2i", 0.2449, 0.2942, 0.0986], ["H", "2i", 0.3351, 0.2429, 0.4059], ["H", "2i", 0.3496, 0.5616, 0.4515], ["H", "2i", 0.4507, 0.536, 0.1557], ["O", "2i", 0.2777, 0.5902, 0.601], ["O", "2i", 0.2941, 0.5772, 0.7878], ["N", "2i", 0.4101, 0.5491, 0.3719], ["S", "2i", 0.4331, 0.5843, 0.6922], ["Cl", "2i", 0.2071, 0.6537, 0.0331], ["Cl", "2i", 0.2794, 0.1229, 0.5635], ["Cl", "2i", 0.3964, 0.043, 0.8627]], "relaxed_in": "r²SCAN+rVV10", "before_relaxation": {"source": "a measured one from the Crystallography Open Database", "space_group": "P-1", "cell": {"a": 4.935, "b": 11.63, "c": 13.115, "alpha": 113.52, "beta": 90.49, "gamma": 96.5}, "sites": [["C", "2i", 0.0004, 0.12, 0.2905], ["C", "2i", 0.0005, 0.2536, 0.7721], ["C", "2i", 0.0357, 0.2439, 0.6644], ["C", "2i", 0.0431, 0.8552, 0.8823], ["C", "2i", 0.0917, 0.6849, 0.3791], ["C", "2i", 0.1242, 0.9149, 0.8139], ["C", "2i", 0.1675, 0.2427, 0.1543], ["C", "2i", 0.171, 0.6631, 0.1656], ["C", "2i", 0.2104, 0.2183, 0.3274], ["C", "2i", 0.2643, 0.6017, 0.3136], ["C", "2i", 0.2929, 0.2801, 0.2598], ["C", "2i", 0.3063, 0.5905, 0.2055], ["H", "2i", 0.0565, 0.9221, 0.6648], ["H", "2i", 0.0627, 0.6923, 0.4513], ["H", "2i", 0.0892, 0.2057, 0.801], ["H", "2i", 0.1295, 0.8807, 0.9525], ["H", "2i", 0.2254, 0.2836, 0.1087], ["H", "2i", 0.2965, 0.2431, 0.3976], ["H", "2i", 0.355, 0.548, 0.4306], ["H", "2i", 0.4224, 0.5356, 0.1613], ["O", "2i", 0.2996, 0.5956, 0.5992], ["O", "2i", 0.3111, 0.5836, 0.7835], ["N", "2i", 0.4009, 0.5374, 0.366], ["S", "2i", 0.4501, 0.5894, 0.6909], ["Cl", "2i", 0.2247, 0.6493, 0.0303], ["Cl", "2i", 0.2484, 0.1382, 0.5819], ["Cl", "2i", 0.3918, 0.0386, 0.8602]]}}, "measured": ["Measured at an unlisted temperature: a = 4.935 Å, b = 11.630 Å, c = 13.115 Å, α = 113.52°, β = 90.49° and γ = 96.50° (Shakuntala et al., Acta Crystallographica E, 2011; COD 2229917). The relaxed volume is 6.7% smaller. In the measured cell, the relaxed fractional coordinates put the farthest atom 0.33 Å from its measured place."], "notes_on_the_results": {"notes": ["DFT reaches this structure both by itself and after a learned potential has taken the relaxation's first steps. No distortion of lower symmetry was looked for, except any that an order of spins or orbitals brings, so the crystal may be unstable against one.", "Its volume ends 7% smaller than in the measured structure from which it began. The calculation leaves out thermal and zero-point expansion.", "The strongest bonds, judged by their lengths, form separate C₁₂H₈O₂NSCl₃ groups, and the shortest contact between those is H–O at 1.86 Å. Between atoms other than H it is O–N at 2.88 Å.", "No moments survive from a start with parallel spins.", "The band gap is indirect, from a point near k = (0.36, 0.29, 0.22) to the zone-boundary point k = (0.5, −0.5, 0.5). The least direct gap lies at the zone-boundary point k = (0.5, 0, 0). Here k is in the reciprocal axes of the conventional cell."]}, "run_times": {"relaxation_and_ground_state": ["The learned potential PET-MAD, first guess at the structure, which DFT may not use (54 atoms): 29 s on 4 vCPUs (AMD EPYC).", "r²SCAN+rVV10 single point, 2 runs (54 atoms, 16 k-points, spin-polarised): 21 to 22 s each on 16 vCPUs (Intel Xeon).", "r²SCAN+rVV10 relaxation, 4 runs (54 atoms): from 18 s (16 k-points, 2 steps) to 44 s (16 k-points, 13 steps) on 16 vCPUs, summing to 1.9 min.", "r²SCAN+rVV10 single point with band energies, 3 runs (54 atoms, 16 k-points): from 22 s (bands at 30 k-points) to 57 s (bands at 80 k-points) on 16 vCPUs (Intel Xeon), summing to 2.0 min.", "Together these used 76 vCPU-minutes."]}}